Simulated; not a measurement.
{"formula": "RaFeTeO6", "space_group": "P312", "property": "refractive index and optical absorption", "method": {"name": "r²SCAN+U by independent particles, moved to HSE06's gap, without excitons, local fields, phonons or spin–orbit coupling", "program": "dft", "known_error": "We have no test on magnets, and in our tests on 54 other crystals with direct gaps over 1.2 eV, it missed the refractive index measured below the gap by 3% on average."}, "notes": ["HSE06 can hold up moments and open a false gap in a compound that is really a metal, as many with one d electron or a mixed valence are.", "The onsets share the error of HSE06's gap. In our tests on 44 magnetic insulators of 3d metals, HSE06 missed the measured gap, mostly an edge of absorption, by 0.7 eV on average, and was usually too wide.", "The remaining notes are on the crystal's structure and ground state.", "Nearly all the compounds of Ra from which the hull is built are copies of like elements' compounds, so a missing competing phase is likelier than usual.", "In our tests on oxides, the gap in r²SCAN with a U missed measured ones by 0.5 eV on average, and was about as often too wide as too narrow.", "r²SCAN+U can choose the wrong magnetic order, or give one to a crystal that really has none."], "caution": "Some of these results are doubtful; see the notes after them.", "values": {"refractive_index_at_long_wavelengths": 2.16, "electronic_permittivity": 4.68, "refractive_index_at_589_nm": 2.0, "refractive_index_at_589_nm_by_polarisation": {"across c": 2.06, "along c": 2.02}, "birefringence_at_long_wavelengths": 0.346, "birefringence_at_589_nm": 1.166, "abbe_number": null, "onset_of_direct_absorption_at_1_per_μm_eV": 1.52, "onset_above_band_gap_eV": 0.08, "onset_of_direct_absorption_at_10_per_μm_eV": 1.82, "direct_absorption_at_589_nm_per_μm": 8.4, "efficiency_of_an_ideal_solar_cell_0.5_μm_thick_by_direct_absorption_percent": 25.3}, "structure": {"cell": {"a": 5.2, "c": 5.965}, "sites": [["Ra", "1a", 0, 0, 0], ["Fe", "1d", "1/3", "2/3", 0.5], ["Te", "1f", "2/3", "1/3", 0.5], ["O", "6l", -0.0038, 0.3892, 0.6843]], "relaxed_in": "r²SCAN+U (U = 2.5 eV on Fe)", "starting_structure": "a guess, made by putting other elements into another crystal's structure, with its cell estimated from like compounds, by learned potentials and a fit to DFT's volumes"}, "ground_state": {"method": "r²SCAN+U", "program": "dft", "energy_above_hull_meV_per_atom": 12, "magnetic_order": "ferromagnetic", "kind_of_order_is_decided_in_this_method": false}, "notes_on_the_results": {"notes": ["Every transition is moved up by 1.08 eV, which makes the least direct gap 1.52 eV, as in HSE06. The band gap in HSE06 is 1.45 eV, and without phonons nothing is absorbed between the two.", "The transition across r²SCAN+U's least direct gap, at L, is weak: its Kane energy 2|p|²/m is 0.13 eV, as a mean over polarisations (0.20 across c and 0.00 along c). No transition at that point up to 3.0 eV higher has a mean Kane energy of 1 eV.", "Some polarisation reaches 1 per μm at 1.52 eV, and at 1.77 eV all of them do, a spread of 0.25 eV. By axis, it is first reached at 1.52 eV across c and 1.76 eV along c.", "Up to 9 eV, the mean ε₂, smoothed by 0.1 eV, has 5 peaks, of which the lowest in energy and the most prominent are 2.2 at 1.8 eV, 4.8 at 3.0 eV, 3.7 at 5.1 eV and 2.5 at 7.3 eV.", "Light of 589 nm lies above the direct gap, so the index there is the real part of a complex one, which we haven't tested and which can change fast with the wavelength. The mean index rises by 0.1279 from 656 to 486 nm, for an Abbe number of 7.7, which doesn't count, since the crystal absorbs at or near those wavelengths.", "The mean indices, the absorption, its onsets and the efficiency are from n and k averaged over the three principal polarisations, whose permittivities are the eigenvalues of the complex tensor. The electronic permittivity is the mean of those eigenvalues in the static limit, and so needn't be the mean index squared. At 589 nm the three polarisations have indices of 1.38, 2.07 and 2.54, and coefficients 4πk/λ of 3.4, 1.9 and 20 per μm. The calculated state has less symmetry than the space group, so the principal polarisations aren't those that the space group singles out, and this spectrum is that of one domain. A figure across c is from ε averaged over that plane. The onsets that are given for single polarisations are for linear ones, which needn't be these. Where the polarisations differ much, a real film or powder can be far from their mean, depending on its grains' size and orientation.", "Sunlight (AM1.5G) offers 31.0 mA/cm² above the band gap of 1.45 eV, of which a film 500 nm thick on a mirror, with no reflection at its front, absorbs 24.0 by direct transitions. With only the radiative loss of a perfect absorber with that gap, a film's efficiency would be 25.3%. That is as uncertain as the absorption near the edge.", "The shift exceeds the gap that it corrects, so the strength of the absorption near the edge is uncertain. Where that absorption is strong, the index is uncertain too, even at long wavelengths. In a magnet one shift for all transitions is crude, and those within an ion's own shell, which colour many such crystals, are missing. Its magnetic order, with its orbitals, has less symmetry than the given structure, and so adds to any difference between polarisations. Domains, or warmth, would average that part out. If p, d or f levels of Te form a band edge, spin–orbit coupling mixes them, which can brighten a weak or forbidden transition, though not one that parity forbids, and can shrink the spread between polarisations.", "The order of its orbitals, or a slight distortion, splits polarisations that the given structure makes alike, so the spread of the onsets is unsure, and the birefringence may owe something to that order.", "The remaining notes are on the crystal's structure and ground state.", "The magnetic order is undecided, since the lowest states are too close to rank with confidence.", "A distortion to a lower symmetry strains the crystal by up to 2.5% and shifts atoms by up to 0.09 Å, which is averaged out in the structure that is given."]}, "run_times": {"this_property": ["HSE06 single point with band energies (9 atoms, 48 k-points, bands at 3 k-points, spin-polarised): 27 s on 16 vCPUs (Intel Xeon).", "r²SCAN+U single point with independent-particle optics, 2 runs (9 atoms, 294 k-points, spin-polarised): 43 s (1 k-point for the optics, 22 empty bands) and 3.0 min (40 empty bands, k·p interpolation between the k-points) on 16 vCPUs.", "Together these used 67 vCPU-minutes."]}}